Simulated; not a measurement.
{"formula": "Ta4FeRu3", "space_group": "I4/mmm", "property": "optical response and colour of a metal", "method": {"name": "r²SCAN", "program": "dft", "known_error": "In our tests on 21 metals, its reflectance near 633 nm missed the measured one by 4 percentage points in the median, but by 19 to 28 in copper, TiN and AuAl₂, and in an earlier test by 38 in VN."}, "notes": ["The spectrum is that of independent particles, without local fields or spin–orbit coupling. The free electrons' damping isn't calculated, but taken as 0.1 eV. The transitions between bands are smeared by 0.1 eV, and their lifetimes, which would smooth peaks and dips, are left out.", "A reflectance is a flat surface's at normal incidence, and the colour is that of its mirror reflection in daylight. They and ε are means over polarisations. The film is free-standing and has that mean ε, and the sunlight is AM1.5G. The sphere is far smaller than the wavelength, and a value for a range is a mean over photon energy. The dip is the lowest clear local minimum from 390 to 750 nm, and its place is only rough.", "These are the figures of the magnetic order that is given, and can change much with that order. The plasma energy and colour can be far off if the moments are false.", "The lowest plasmon is taken as the first energy at which ε₁ rises through zero with an ε₂ under 2, or under 5 if that zero is sharp. The strongest peak of energy loss can lie far higher. Over 8 eV ε₁ often grazes zero, so the plasmon can be many eV wide, and another zero could have counted. Its energy hasn't been tested against measurement.", "The remaining notes are on the crystal's structure and ground state.", "r²SCAN puts the magnetic metals Cr, Fe and Co too low in energy beside many of their compounds, so one that has been made can seem unstable, most of all where that element is among its competing phases.", "A non-collinear magnetic order, of which none was calculated, may be lower.", "r²SCAN can give a metal moments that are too large, or that the real one lacks, and can choose the wrong order."], "caution": "The crystal's structure or ground state is in some doubt; see the notes after the results.", "structure": {"cell": {"a": 4.421, "c": 12.651}, "sites": [["Ta", "8g", 0, 0.5, 0.1216], ["Fe", "2a", 0, 0, 0], ["Ru", "2b", 0, 0, 0.5], ["Ru", "4e", 0, 0, 0.2514]], "relaxed_in": "r²SCAN", "starting_structure": "a calculated one from the Alexandria database"}, "values": {"unscreened_plasma_energy_of_free_electrons_eV": 4.27, "least_unscreened_plasma_energy_over_polarisations_eV": 3.65, "polarisation_of_plasmon_and_onset": "across c", "lowest_plasmon_eV": 16.45, "interband_onset_eV": null, "reflectance_percent": {"450 nm": 54, "550 nm": 53, "633 nm": 50, "650 nm": 50}, "permittivity_at_633_nm": {"ε1": 9.2, "ε2": 22}, "dip_in_reflectance": {"wavelength_nm": 650, "reflectance_percent": 50}, "interband_ε2": {"0.5 eV": 73, "0.75 eV": 41, "1 eV": 33, "1.25 eV": 31, "1.5 eV": 24, "2 eV": 22, "3 eV": 24, "5 eV": 15}, "colour_CIELAB": {"L*": 77, "a*": -1, "b*": -2, "C*": 2}, "sunlight_absorbed_by_an_opaque_piece_percent": 42, "daylight_through_a_10_nm_film_percent": 18, "width_of_hyperbolic_range_eV": 0.0, "absorption_of_a_small_sphere_in_water_um2_per_um3": {"400 to 700 nm": 9.1, "700 to 1350 nm": 5.1}, "mean_interband_ε2_from_800_to_2500_nm": 37}, "ground_state": {"method": "r²SCAN", "program": "dft", "energy_above_hull_meV_per_atom": 44, "magnetic_order": "ferromagnetic", "kind_of_order_is_decided_in_this_method": false}, "notes_on_the_results": {"notes": ["The free electrons' plasma energy is 4.27 eV (4.5 across c and 3.7 along c). The plasmon is given for light polarised across c, where the crystal conducts best. That polarisation's ε₁ first rises through zero at 1.41 eV, but with an ε₂ of 25 that is too damped to count as a plasmon. The lowest zero that is sharp, or has little loss, is the plasmon at 16.45 eV.", "For light polarised across c, the ε₂ of the transitions between bands is already over 1 at 0.3 eV, the lowest energy that is looked at, so no onset is given. A clear window, in which it stays under 1 just above the plasmon, is looked for only where the plasmon lies under 5 eV.", "The absorption of a small sphere of it in water has no strong, clear peak between 0.5 and 5 eV, but rises to 36 μm² per μm³ by 5 eV. The sphere's plasmon needs ε₁ near −3.5 and a small ε₂.", "From 3.47 eV to 3.98 eV, ε₁ is negative for one polarisation and positive for another, and that is the widest of several such stretches. But to count as hyperbolic it has to be larger in size than ε₂ in both, and no such range is 0.05 eV wide. Within that stretch it comes nearest at 3.83 eV, where ε is 0.61 + 19i across c and −0.64 + 19i along c.", "The remaining notes are on the crystal's structure and ground state.", "The magnetic order is undecided, since the lowest states are too close to rank with confidence."]}, "run_times": {"this_property": ["r²SCAN single point with independent-particle optics (8 atoms, 1,024 k-points, 139 bands, k·p interpolation between the k-points, spin-polarised): 85 s on 16 vCPUs (AMD EPYC)."]}}